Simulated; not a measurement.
{"formula": "RbSnF3", "space_group": "Pmmn", "property": "Bader charges", "method": {"name": "r²SCAN+rVV10, with Bader's analysis of the density", "program": "our DFT code", "known_error": "In our tests on over 100 crystals, our DFT code's and VASP's mean charges of an element differed by 0.01 e in the median, and by about 0.3 e at most, in perchlorates, where our DFT code's match a calculation with all the electrons."}, "notes": ["A Bader charge is not an oxidation state: in a salt it's usually smaller, and in an alloy it also counts how the atoms share the space.", "Our own script averages the atoms' charges, and gives any maximum of the density on a bond between two like atoms of a non-metal or metalloid to those atoms.", "The values leave out spin–orbit coupling.", "The remaining notes are on the crystal's structure and ground state.", "The gap of a halide in r²SCAN+rVV10 is typically 25 to 35% too narrow, by our tests."], "caution": "The crystal's structure or ground state is in some doubt; see the notes after the results.", "values": {"mean_charges_e": {"Rb": 0.91, "Sn": 1.52, "F": -0.81}, "mean_basin_volumes_Å3": {"Rb": 25.8, "Sn": 27.3, "F": 16.6}}, "structure": {"origin_choice": 2, "cell": {"a": 4.34, "b": 6.101, "c": 7.818}, "sites": [["Rb", "2a", 0.25, 0.25, 0.124], ["Sn", "2a", 0.25, 0.25, 0.626], ["F", "2b", 0.25, 0.75, 0.302], ["F", "4e", 0.25, 0.0159, 0.8098]], "relaxed_in": "r²SCAN+rVV10", "starting_structure": "a calculated one from the Alexandria database"}, "ground_state": {"method": "r²SCAN+rVV10", "program": "our DFT code", "energy_above_hull_meV_per_atom": 17, "magnetic_order": "none"}, "notes_on_the_results": {"notes": ["The remaining notes are on the crystal's structure and ground state.", "The crystal's relaxation moved far from the starting structure.", "The crystal's relaxation began in space group P2_1/m with 10 atoms in the primitive cell, and ended within 0.03 Å of the higher symmetry of space group Pmmn.", "Another structure of this formula, a measured one (COD 1562485) in space group P2_1/c, lies 11 meV per atom below the crystal."]}, "run_times": {"this_property": ["Our DFT code, r²SCAN+rVV10 single point with Bader charges (10 atoms, 200 k-points): 7 s on 16 vCPUs (Intel Xeon)."]}}